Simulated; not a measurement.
{"subject": "A step of wet etching: the Si–O bond of Si(OSiH₃)(CH₃)₂–OSiH₃, attacked in water by HF₂⁻, with 3 further water molecules", "context": "The cluster is a free molecule that stands for one site of a low-k organosilicate, with no lattice to hold it. The etchant is met in buffered and dilute HF. Clusters and etchants are crossed systematically, so this needn't be a workable etch, and one step's rate isn't a film's etch rate.", "cluster_smiles": "C[Si:1](C)(O[SiH3])[O:2][SiH3]", "etchant_smiles": "[F-:3].F", "numbered_atoms": "1 is the centre, 2 leaves it, and 3 or an atom like it attacks. Protons on N, O, S and halogens are free to move, so the names are of the starting forms.", "total_charge": -1, "method": {"search": "A learned potential (OrbMol-v2), with a correction for the solvent that we fitted to DFT, searched at random for the complexes, intermediates and saddles, with protons passing directly or by way of the other molecules. It kept only paths on which the named etchant breaks the named bond, though a water may bind the centre too, and which leave the cluster's other bonds whole. So an attack by another of the molecules, on another bond or on a capping group may be faster. Most of that search ran on a quicker network that we taught to copy the potential, which then refined the lowest. All structures are closed shells, so no path by way of radicals, or of the solid's own electrons and holes, was searched.", "structures_and_vibrations": "B3LYP-D4 in PySCF, in a C-PCM continuum of water with SMD's radii (but at least 2 Å for metals), then converged the lowest candidates, followed each saddle downhill to both its ends by relaxations in short steps, and gave the vibrations, by differences of its forces. Its basis is def2-SVP on H to F, and def2-TZVP on heavier atoms without the main groups' f functions, with diffuse functions on N, chalcogens and halogens. Every structure, vibration and energy here is from DFT or beyond. ", "energies": "Final energies are single points by PySCF, in the def2-TZVPD basis with density fitting, in SMD's continuum of water at 25 °C, with SMD18's radii for Br and I and at least 2 Å for each metal. Elements past Kr have def2's scalar-relativistic core potentials, and there is no other relativity, no spin–orbit coupling and no counterpoise correction. The second continuum is C-PCM, with 1.2 times the van der Waals radii (1.32 Å for H, and at least 2.4 Å for metals) and no surface tensions. The values in a vacuum are on the same structures. There most ions with two or more negative charges don't bind their last electrons, which only the basis holds in. CCSD(T) is a composite estimate of its basis limit in a vacuum, with ωB97M-V's solvation energy added: Hartree–Fock in quadruple zeta, MP2's correlation extrapolated from triple and quadruple zeta (both by PySCF), and Psi4's DLPNO-CCSD(T) less its local MP2 in triple zeta, with its normal cut-offs, but for a tight one on pairs and looser ones on triples. The bases are jun-cc-pV(n+d)Z for H, B to F and Al to Cl, cc-pwCVnZ for the d block, and aug-cc-pwCVnZ less its highest diffuse shell for the heavier p block, with core potentials from Cu on. The d block's outer cores and the heavier p block's d shells are correlated, and other cores are frozen. On 14 small reactions of ours, the local approximation was 0.014 eV (0.6% of their mean size) from canonical CCSD(T) on average, and at most 0.04 eV (3%), and bound every complex a little too weakly.", "charges_and_bond_orders": "Charges, Wiberg's bond orders (both in intrinsic atomic orbitals) and frontier levels are ωB97M-V's in SMD. Atoms are numbered by their lines in that point's own structure, and angles are in degrees.", "free_energies": "A free energy adds to each method's energy the zero-point and thermal terms of a rigid rotor and harmonic oscillator, with Grimme's free-rotor entropy for soft modes, at 1 mol/L. Each state is the lowest arrangement that was found for it, with no symmetry number or entropy of conformers, so values are for one bond. Changes of conformer and of hydrogen bonds, the moves of protons away from an intermediate's centre or within the reactants' and products' complexes, and a metal's uptake of water are all taken to be fast.", "barriers_and_rates": "The barrier is the largest rise in free energy along the path, from the separate reactants, their complex, or any intermediate that is reached before that rise's top. B3LYP-D4, with estimated thermal terms, judges which minima off the path are so reached. But where such a minimum seemed deep enough to raise the barrier, and its way in lay within about 30 kJ/mol of that top, ωB97M-V at 25 °C settles it for all methods. Every method's barrier is along the path that is lowest by ωB97M-V, which needn't be its own lowest. Rates are Eyring's, with no tunnelling or recrossing. The continuum is that of pure water at 25 °C at every temperature, which is a rough stand-in for a hot or concentrated bath, and its own entropy is counted in the energy. Bringing molecules together costs a gas's entropy here, so a barrier from the separate reactants probably grows too fast with temperature, by roughly 15 kJ/mol in 100 K, and these rates give no reliable activation energy."}, "known_errors": "These calculations missed their check against measurements, in every method. On 31 measured rates of molecules in water, ωB97M-V's barriers are 13 kJ/mol (17%) off on average, which is over a hundredfold in rate. It orders 49 of 53 clearly different pairs of molecules' rates rightly, but its differences are about as far off as the measured ones are large. Against 19 etch rates of Si, Ge and their compounds, each taken as one site's barrier, it's 27 kJ/mol (30%) off, and orders only 16 of 21 clear pairs rightly, so it doesn't predict selectivities. Its 22 activation energies are 30 kJ/mol (51%) too low on average. No molecule tested an oxidation, fluoride's attack on Si, or any bond of Si or Ge but Si–O, and nothing tested HfO₂, ZrO₂, a low-k film or any III–V compound but AlN. For Si–O bonds, ωB97M-V's barriers are 13 kJ/mol (19%) too high on average for four methylsiloxanes with H₃O⁺ and OH⁻, but 30 (30%) too low against six etch rates of silica. In our own tests, three new searches in place of the one, with an earlier and less thorough way of following them up, moved 102 barriers by 4 kJ/mol (6%) on average, 13 of them by over 10, and by at most 26. Converging and vibrating the structures again in a triple-zeta basis on every atom moved 21 smaller cases' barriers by 1.2 kJ/mol (1.4%) on average, and by at most 4. The forces leave out the grid's response. Adding it, on a finer grid, moved 34 structures' free energies by 0.3 kJ/mol on average (0.4% of a typical barrier), and by at most 3.", "separate_reactants": {"about": "The zero of every level is the cluster alone at 1 mol/L, and the etchant together with its waters at 1 mol/L, each in the continuum. The etchant's waters are arranged as in a further search, for forms with fewer hydrogen bonds, whose softer vibrations lower the free energy. ", "cluster": {"centre": "Si2", "centre's_charge": 1.73, "centre's_neighbours": [{"atoms": "Si2–O6", "group": "O(Si), which leaves", "length_ang": 1.654, "bond_order": 0.71, "charge": -1.01, "hydrogen_bonds_accepted": 0}, {"atoms": "Si2–C1", "group": "CH₃", "length_ang": 1.85, "bond_order": 0.82, "charge": -0.93, "angle_from_the_leaving_atom": 108}, {"atoms": "Si2–C3", "group": "CH₃", "length_ang": 1.85, "bond_order": 0.82, "charge": -0.93, "angle_from_the_leaving_atom": 110}, {"atoms": "Si2–O4", "group": "O(Si)", "length_ang": 1.654, "bond_order": 0.71, "charge": -1.01, "hydrogen_bonds_accepted": 0, "angle_from_the_leaving_atom": 107}], "highest_filled_eV": -10.277, "lowest_empty_eV": 0.916}, "etchant_with_its_waters": {"molecules": "HF₂⁻ + 3 H₂O", "highest_filled_eV": -11.33, "imaginary_modes_counted_as_real_per_cm": ["52i"]}}, "mechanism": "associative: the centre takes a new group, and the bond breaks afterwards", "lowest_path_found": [{"point": "the reactants' complex", "molecules": "Si₃C₂H₁₂O₂ + HF₂⁻ + 3 H₂O", "free_energy_at_25_C_kJ_per_mol": {"ωB97M-V": 42.1, "PBE0-D3(BJ)": 39.0, "r²SCAN-D4": 35.6, "LC-ωPBE-D3(BJ)": 44.4, "ωB97M-V in C-PCM": 41.8}, "energy_without_thermal_terms_by_ωB97M-V_kJ_per_mol": -33.5, "centre": "Si2", "centre's_charge": 1.71, "centre's_neighbours": [{"atoms": "Si2–O6", "group": "O(Si), which leaves", "length_ang": 1.665, "bond_order": 0.7, "charge": -1.0, "hydrogen_bonds_accepted": 1}, {"atoms": "Si2–C1", "group": "CH₃", "length_ang": 1.851, "bond_order": 0.82, "charge": -0.93, "angle_from_the_leaving_atom": 109}, {"atoms": "Si2–C3", "group": "CH₃", "length_ang": 1.843, "bond_order": 0.84, "charge": -0.92, "angle_from_the_leaving_atom": 109}, {"atoms": "Si2–O4", "group": "O(Si)", "length_ang": 1.661, "bond_order": 0.71, "charge": -0.99, "hydrogen_bonds_accepted": 1, "angle_from_the_leaving_atom": 106}]}, {"point": "saddle 1", "what": "Between the two ends of its descents, Si2–F8 forms.", "unstable_mode_per_cm": "112i", "that_mode_mostly_changes": ["Si2–F8"], "free_energy_at_25_C_kJ_per_mol": {"ωB97M-V": 89.3, "PBE0-D3(BJ)": 93.3, "r²SCAN-D4": 81.9, "LC-ωPBE-D3(BJ)": 97.8, "ωB97M-V in C-PCM": 90.1}, "energy_without_thermal_terms_by_ωB97M-V_kJ_per_mol": 7.2, "centre": "Si2", "centre's_charge": 1.68, "centre's_neighbours": [{"atoms": "Si2–O6", "group": "O(Si), which leaves", "length_ang": 1.689, "bond_order": 0.67, "charge": -0.98, "hydrogen_bonds_accepted": 1}, {"atoms": "Si2–C1", "group": "CH₃", "length_ang": 1.865, "bond_order": 0.82, "charge": -0.9, "angle_from_the_leaving_atom": 116}, {"atoms": "Si2–C3", "group": "CH₃", "length_ang": 1.863, "bond_order": 0.83, "charge": -0.89, "angle_from_the_leaving_atom": 115}, {"atoms": "Si2–O4", "group": "O(Si)", "length_ang": 1.72, "bond_order": 0.6, "charge": -1.02, "hydrogen_bonds_accepted": 0, "angle_from_the_leaving_atom": 95}, {"atoms": "Si2–F8", "group": "F", "length_ang": 2.264, "bond_order": 0.19, "charge": -0.67, "hydrogen_bonds_accepted": 2, "angle_from_the_leaving_atom": 80}]}, {"point": "intermediate 1", "what": "an adduct", "molecules": "Si₃C₂H₁₂O₂F⁻ + HF + 3 H₂O", "free_energy_at_25_C_kJ_per_mol": {"ωB97M-V": 65.3, "PBE0-D3(BJ)": 72.5, "r²SCAN-D4": 62.1, "LC-ωPBE-D3(BJ)": 74.4, "ωB97M-V in C-PCM": 63.9}, "energy_without_thermal_terms_by_ωB97M-V_kJ_per_mol": -8.3, "centre": "Si2", "centre's_charge": 1.69, "centre's_neighbours": [{"atoms": "Si2–O6", "group": "O(Si), which leaves", "length_ang": 1.903, "bond_order": 0.41, "charge": -0.94, "hydrogen_bonds_accepted": 1}, {"atoms": "Si2–C1", "group": "CH₃", "length_ang": 1.873, "bond_order": 0.8, "charge": -0.9, "angle_from_the_leaving_atom": 90}, {"atoms": "Si2–C3", "group": "CH₃", "length_ang": 1.873, "bond_order": 0.81, "charge": -0.9, "angle_from_the_leaving_atom": 91}, {"atoms": "Si2–O4", "group": "O(Si)", "length_ang": 1.685, "bond_order": 0.67, "charge": -0.99, "hydrogen_bonds_accepted": 0, "angle_from_the_leaving_atom": 85}, {"atoms": "Si2–F8", "group": "F", "length_ang": 1.813, "bond_order": 0.41, "charge": -0.63, "hydrogen_bonds_accepted": 1, "angle_from_the_leaving_atom": 174}], "imaginary_modes_counted_as_real_per_cm": ["12i"]}, {"point": "saddle 2", "what": "Between the two ends of its descents, Si2–O6 breaks and H26 moves from F9 to O6.", "unstable_mode_per_cm": "162i", "that_mode_mostly_changes": ["F9–H26", "O6–H26", "Si2–O6"], "free_energy_at_25_C_kJ_per_mol": {"ωB97M-V": 78.8, "PBE0-D3(BJ)": 85.1, "r²SCAN-D4": 73.5, "LC-ωPBE-D3(BJ)": 87.2, "ωB97M-V in C-PCM": 80.0}, "energy_without_thermal_terms_by_ωB97M-V_kJ_per_mol": -1.9, "centre": "Si2", "centre's_charge": 1.68, "centre's_neighbours": [{"atoms": "Si2–O6", "group": "OH(Si), which leaves", "length_ang": 2.046, "bond_order": 0.33, "charge": -0.92, "hydrogen_bonds_accepted": 0}, {"atoms": "Si2–C1", "group": "CH₃", "length_ang": 1.869, "bond_order": 0.82, "charge": -0.9, "angle_from_the_leaving_atom": 89}, {"atoms": "Si2–C3", "group": "CH₃", "length_ang": 1.865, "bond_order": 0.83, "charge": -0.9, "angle_from_the_leaving_atom": 88}, {"atoms": "Si2–O4", "group": "O(Si)", "length_ang": 1.689, "bond_order": 0.67, "charge": -0.98, "hydrogen_bonds_accepted": 1, "angle_from_the_leaving_atom": 85}, {"atoms": "Si2–F8", "group": "F", "length_ang": 1.761, "bond_order": 0.45, "charge": -0.63, "hydrogen_bonds_accepted": 1, "angle_from_the_leaving_atom": 175}], "other_changing_bonds": [{"atoms": "O6–H26", "length_ang": 1.173, "bond_order": 0.45}, {"atoms": "F9–H26", "length_ang": 1.179, "bond_order": 0.37}]}, {"point": "the products' complex", "molecules": "Si₂C₂H₉OF + SiH₄O + F⁻ + 3 H₂O", "free_energy_at_25_C_kJ_per_mol": {"ωB97M-V": 40.3, "PBE0-D3(BJ)": 42.3, "r²SCAN-D4": 35.3, "LC-ωPBE-D3(BJ)": 46.1, "ωB97M-V in C-PCM": 49.2}, "energy_without_thermal_terms_by_ωB97M-V_kJ_per_mol": -37.3, "centre": "Si2", "centre's_charge": 1.77, "centre's_neighbours": [{"atoms": "Si2–O6", "group": "OH(Si), which leaves", "length_ang": 3.742, "bond_order": 0, "charge": -0.92, "hydrogen_bonds_accepted": 1}, {"atoms": "Si2–C1", "group": "CH₃", "length_ang": 1.84, "bond_order": 0.84, "charge": -0.93}, {"atoms": "Si2–C3", "group": "CH₃", "length_ang": 1.844, "bond_order": 0.82, "charge": -0.93}, {"atoms": "Si2–O4", "group": "O(Si)", "length_ang": 1.652, "bond_order": 0.72, "charge": -1.0, "hydrogen_bonds_accepted": 1}, {"atoms": "Si2–F8", "group": "F", "length_ang": 1.639, "bond_order": 0.61, "charge": -0.59, "hydrogen_bonds_accepted": 0}]}], "barrier": {"at_25_C_kJ_per_mol": {"ωB97M-V": 89.3, "PBE0-D3(BJ)": 93.3, "r²SCAN-D4": 81.9, "LC-ωPBE-D3(BJ)": 97.8, "ωB97M-V in C-PCM": 90.1}, "range_over_the_methods_kJ_per_mol": 15.9, "that_range_as_percent_of_ωB97M-V's_barrier": 18, "by_ωB97M-V_it_runs": "from the separate reactants to saddle 1", "its_parts_by_ωB97M-V_kJ_per_mol": {"energy_in_a_vacuum": -32.5, "the_continuum": 39.8, "zero_point_energy": 14.4, "thermal_enthalpy": -7.6, "minus_T_times_entropy": 75.3}, "the_same_rise_by_the_structures'_B3LYP-D4_kJ_per_mol": 97.0}, "rates": [{"celsius": 25, "barrier_by_ωB97M-V_kJ_per_mol": 89.3, "log10_of_the_rate_per_second_with_1_mol_per_L_of_etchant": {"ωB97M-V": -2.8, "PBE0-D3(BJ)": -3.6, "r²SCAN-D4": -1.5, "LC-ωPBE-D3(BJ)": -4.3, "ωB97M-V in C-PCM": -3.0}, "log10_of_the_dilute_rate_constant_from_the_separate_reactants_by_ωB97M-V_L_per_mol_s": -2.8}, {"celsius": 80, "barrier_by_ωB97M-V_kJ_per_mol": 102.5, "log10_of_the_rate_per_second_with_1_mol_per_L_of_etchant": {"ωB97M-V": -2.3, "PBE0-D3(BJ)": -2.9, "r²SCAN-D4": -1.2, "LC-ωPBE-D3(BJ)": -3.5, "ωB97M-V in C-PCM": -2.4}}], "net_reaction": {"about": "That bond's reaction with the neutral reagent, between separate molecules in the continuum with no explicit water, each at 1 mol/L but for water, which is pure. Against eight measured equilibria, ωB97M-V's net reactions are 28 kJ/mol (109%) too favourable for the four in which HF replaces a borate's OH, and 6 (47%) off on average for the rest. Against the NBS tables (Wagman et al., J. Phys. Chem. Ref. Data 11, Suppl. 2, 1982), ωB97M-V in SMD hydrates a lone HF 14 kJ/mol (43%) too weakly, and a water 4 kJ/mol (16%) too strongly, which by itself makes the side with HF too high.", "smiles": "C[Si](C)(O[SiH3])O[SiH3] + F >> C[Si](C)(F)O[SiH3] + O[SiH3]", "free_energy_at_25_C_kJ_per_mol": {"ωB97M-V": -33.5, "PBE0-D3(BJ)": -30.7, "r²SCAN-D4": -35.9, "LC-ωPBE-D3(BJ)": -29.4, "CCSD(T)": -31.5, "ωB97M-V in C-PCM": -30.3}, "energy_without_thermal_terms_by_ωB97M-V_kJ_per_mol": -27.9}, "other_saddles_or_held_points": {"about": "These are the structures' own B3LYP-D4 energies, with no thermal terms, above the reactants' complex. None is on the paths above.", "list": [{"between": ["the products' complex", "an adduct"], "is_a_saddle": true, "energy_kJ_per_mol": 47.5, "changing_bonds_ang": ["Si–O 2.23"]}]}, "starts_in_the_search": 10123, "series": ["Si–OSiH₃, with OSiH₃ or CH₃ on the centre, in which what changes is the number of CH₃ groups on the centre", "Si(OSiH₃)(CH₃)₂–OSiH₃ with each etchant"], "structures_ang": {"the separate cluster": ["C -1.572 1.628 0.412", "Si -0.654 0.031 0.231", "C -1.641 -1.465 0.690", "O -0.152 -0.156 -1.334", "Si 0.835 0.438 -2.504", "O 0.704 0.120 1.170", "Si 2.152 -0.590 1.481", "H -1.893 1.777 1.455", "H -0.937 2.481 0.121", "H -2.470 1.632 -0.228", "H -1.970 -1.404 1.740", "H -1.042 -2.383 0.568", "H -2.537 -1.551 0.054", "H 1.869 1.322 -1.912", "H 0.035 1.211 -3.486", "H 1.493 -0.697 -3.194", "H 2.874 -0.858 0.212", "H 1.954 -1.871 2.204", "H 2.950 0.334 2.321"], "the reactants' complex": ["C 2.058 0.493 2.347", "Si 1.058 0.111 0.837", "C 1.833 -1.102 -0.314", "O -0.431 -0.474 1.283", "Si -1.719 0.048 2.185", "O 0.762 1.524 0.008", "Si 0.939 3.157 0.211", "F 0.052 -1.026 -3.701", "F -0.272 -3.030 -2.657", "O -0.979 0.962 -2.238", "O -3.147 -0.495 -1.231", "O -1.526 -2.635 -0.320", "H 2.247 -0.426 2.926", "H 3.032 0.926 2.066", "H 1.538 1.209 3.004", "H 2.826 -0.742 -0.629", "H 1.961 -2.078 0.181", "H 1.216 -1.247 -1.213", "H -2.750 -1.011 2.151", "H -1.285 0.285 3.583", "H -2.256 1.309 1.622", "H 0.267 3.589 1.460", "H 0.315 3.817 -0.956", "H 2.378 3.505 0.282", "H -0.990 -2.014 0.206", "H -0.106 -2.032 -3.183", "H -0.551 0.253 -2.773", "H -2.684 -1.299 -0.910", "H -0.359 1.145 -1.507", "H -1.015 -2.790 -1.149", "H -2.414 0.069 -1.570"], "saddle 1": ["C 2.056 0.960 -0.807", "Si 0.903 0.099 0.380", "C 0.579 0.755 2.093", "O 1.861 -1.283 0.739", "Si 3.373 -1.878 0.702", "O -0.361 -0.784 -0.310", "Si -0.278 -2.277 -1.021", "F -0.496 1.796 -0.161", "F -3.898 0.093 -1.878", "O -2.565 2.283 1.233", "O -2.967 -0.215 0.312", "O -1.476 1.497 -2.576", "H 2.248 0.302 -1.672", "H 3.027 1.126 -0.308", "H 1.684 1.924 -1.173", "H 1.260 0.290 2.823", "H 0.704 1.846 2.135", "H -0.455 0.528 2.397", "H 3.371 -3.237 1.301", "H 4.315 -1.024 1.476", "H 3.889 -1.981 -0.689", "H -1.537 -2.439 -1.787", "H 0.874 -2.365 -1.950", "H -0.190 -3.365 -0.018", "H -3.518 -0.047 -0.923", "H -2.319 2.327 2.169", "H -1.700 2.164 0.733", "H -2.958 0.679 0.750", "H -2.010 -0.395 0.135", "H -2.317 1.025 -2.441", "H -1.100 1.598 -1.662"], "intermediate 1": ["C 0.539 1.456 -0.493", "Si -0.158 0.085 0.576", "C -0.133 -1.721 0.081", "O -0.926 0.516 2.013", "Si -0.481 0.737 3.574", "O -1.869 0.311 -0.226", "Si -3.209 0.847 0.577", "F 1.384 -0.088 1.514", "F -1.971 -0.093 -2.549", "O 0.288 -1.259 -3.637", "O 2.729 -0.415 -2.562", "O 3.499 -0.808 0.053", "H 1.626 1.580 -0.391", "H 0.054 2.406 -0.213", "H 0.304 1.278 -1.554", "H 0.874 -2.160 0.117", "H -0.550 -1.874 -0.924", "H -0.772 -2.282 0.786", "H -1.700 1.147 4.315", "H 0.042 -0.510 4.187", "H 0.536 1.809 3.717", "H -3.669 -0.086 1.633", "H -3.040 2.204 1.151", "H -4.287 0.927 -0.447", "H 1.093 -0.936 -3.175", "H -1.932 0.093 -1.485", "H -0.467 -0.819 -3.198", "H 2.808 0.542 -2.687", "H 2.980 -0.565 -1.617", "H 3.669 -1.746 0.226", "H 2.739 -0.574 0.637"], "saddle 2": ["C -1.207 0.218 2.535", "Si -0.291 -0.306 0.992", "C -0.594 -1.954 0.172", "O 0.638 0.856 0.193", "Si 1.873 1.826 0.694", "O -1.836 0.441 -0.123", "Si -2.500 1.948 0.041", "F 1.139 -0.853 1.862", "F -2.051 -0.415 -2.303", "O 0.491 0.421 -2.574", "O 2.225 -1.695 -2.435", "O 3.066 -2.039 0.220", "H -0.760 -0.231 3.434", "H -2.267 -0.072 2.487", "H -1.166 1.313 2.661", "H -1.669 -2.165 0.078", "H -0.122 -2.765 0.747", "H -0.163 -1.964 -0.840", "H 1.649 2.279 2.089", "H 3.181 1.134 0.608", "H 1.897 3.003 -0.207", "H -1.499 2.920 0.540", "H -2.995 2.393 -1.286", "H -3.639 1.918 0.992", "H -0.433 0.085 -2.647", "H -1.952 -0.015 -1.198", "H 0.551 0.677 -1.628", "H 1.574 -0.952 -2.524", "H 1.730 -2.488 -2.689", "H 2.402 -1.626 0.804", "H 2.729 -1.893 -0.693"], "the products' complex": ["C -0.706 1.562 -1.431", "Si -1.819 0.351 -0.608", "C -1.759 -1.381 -1.238", "O -1.600 0.406 1.029", "Si -2.297 -0.134 2.434", "O 1.614 -0.859 0.262", "Si 1.262 -1.851 1.524", "F -3.356 0.873 -0.834", "F 2.670 1.359 0.594", "O 0.536 2.341 1.784", "O 1.727 -1.013 -2.455", "O 3.116 1.477 -2.027", "H 0.347 1.310 -1.243", "H -0.892 2.583 -1.061", "H -0.874 1.548 -2.520", "H -0.751 -1.803 -1.114", "H -2.013 -1.404 -2.310", "H -2.474 -2.023 -0.697", "H -2.236 -1.612 2.494", "H -1.545 0.457 3.561", "H -3.713 0.303 2.483", "H 0.710 -1.086 2.672", "H 0.259 -2.837 1.059", "H 2.467 -2.582 1.999", "H 2.064 0.048 0.426", "H 1.350 2.001 1.329", "H -0.165 1.723 1.517", "H 0.834 -0.863 -2.800", "H 1.614 -1.046 -1.474", "H 2.974 1.495 -1.048", "H 2.658 0.657 -2.305"]}, "run_times": ["search by a learned potential (OrbMol-v2) plus a model of solvation (31 atoms): 1,021 s on 32 vCPUs (AMD EPYC).", "convergence of saddles, with the descents to their ends, by B3LYP-D4 in C-PCM water, in PySCF, 4 runs (31 atoms): 625 to 1,222 s each on 16 vCPUs (AMD EPYC, Intel Xeon).", "relaxation of the lowest candidates by B3LYP-D4 in C-PCM water, in PySCF, 3 runs (31 atoms): 405 to 491 s each on 16 vCPUs (AMD EPYC, Intel Xeon).", "vibrations by B3LYP-D4 in C-PCM water, in PySCF, 5 runs (31 atoms): 623 to 816 s each on 32 vCPUs (AMD EPYC, Intel Xeon).", "search by a learned potential (OrbMol-v2) plus a model of solvation, 3 runs (12 to 19 atoms): 131 to 333 s each on 16 vCPUs (AMD EPYC).", "relaxation of the lowest candidates by B3LYP-D4 in C-PCM water, in PySCF (19 atoms): 190 s on 8 vCPUs (Intel Xeon).", "vibrations by B3LYP-D4 in C-PCM water, in PySCF, 2 runs (15 to 19 atoms): 158 to 232 s each on 16 vCPUs (AMD EPYC, Intel Xeon).", "relaxation of the lowest candidates by B3LYP-D4 in C-PCM water, in PySCF, 4 runs (2 to 15 atoms): 12 to 198 s each on 4 vCPUs (AMD EPYC).", "vibrations by B3LYP-D4 in C-PCM water, in PySCF, 3 runs (2 to 12 atoms): 7 to 189 s each on 4 vCPUs (AMD EPYC).", "search by a learned potential (OrbMol-v2) plus a model of solvation, 2 runs (2 to 6 atoms): 11 to 18 s each on 4 vCPUs (AMD EPYC).", "def2-TZVPD single points in PySCF, in four functionals in SMD water, and in ωB97M-V also in C-PCM and a vacuum, 5 runs (31 atoms): 511 to 1,253 s each on 8 vCPUs (AMD EPYC).", "def2-TZVPD single points in PySCF, in four functionals in SMD water, and in ωB97M-V also in C-PCM and a vacuum, 5 runs (2 to 19 atoms): 11 to 334 s each on 4 vCPUs (AMD EPYC, Intel Xeon)."]}